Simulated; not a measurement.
{"formula": "AuSc3O6", "space_group": "P-1", "property": "band gap under pressure", "method": {"name": "r²SCAN, from cells of slightly less and more volume with the shape and atoms relaxed, at 0 K", "program": "dft", "known_error": "In our tests of r²SCAN on nine mostly stiff crystals without moments, the gap's dE/d ln V was on average 1.0 eV from the measured one and its dE/dP 7 meV per GPa, though a soft crystal's error per GPa can be many times that."}, "notes": ["The slopes leave out spin–orbit coupling, which can change them.", "The remaining notes are on the crystal's structure and ground state.", "In our tests on compounds of Rh, Ir, Pd, Pt or Au with oxygen or a halogen, the gap in r²SCAN was typically 30 to 50% narrower than HSE06's, which may itself be too wide."], "structure": {"cell": {"a": 3.272, "b": 5.285, "c": 6.785, "alpha": 88.46, "beta": 77.81, "gamma": 89}, "sites": [["Au", "1a", 0, 0, 0], ["Sc", "1b", 0, 0, 0.5], ["Sc", "2i", 0.386, 0.5292, 0.758], ["O", "2i", 0.1228, 0.1981, 0.2253], ["O", "2i", 0.1732, 0.6672, 0.1032], ["O", "2i", 0.4717, 0.2552, 0.5413]], "relaxed_in": "r²SCAN", "starting_structure": "a calculated one, made by putting other elements into a structure from the Materials Project or the Crystallography Open Database and relaxing it with the learned potential PET-OMat"}, "values": {"gap_slope_with_pressure_meV_per_GPa": 20.7, "gap_slope_with_log_volume_eV": -3.61, "least_direct_gap_slope_with_log_volume_eV": -4.54, "hydrostatic_bulk_modulus_GPa": 174}, "ground_state": {"method": "r²SCAN", "program": "dft", "energy_above_hull_meV_per_atom": 20, "band_gap_eV": 2.21, "band_gap_with_spin_orbit_eV": 2.23, "magnetic_order": "none"}, "notes_on_the_results": {"notes": ["With 2% less and more volume (steps of 0.02 in ln V), and the shape and atoms relaxed, the pressure changes by +3.67 and −3.31 GPa, which is a bulk modulus of 174 GPa. Each 1% of volume changes a by 0.32%, b by 0.20% and c by 0.42%, and the angles too.", "The r²SCAN gap changes by +71 meV when squeezed and by −73 meV when stretched, so dE/d ln V is −3.61 eV and dE/dP is 20.7 meV per GPa.", "The least direct gap changes by +90 meV when squeezed and by −91 meV when stretched, so its dE/d ln V is −4.54 eV and its dE/dP is 26.0 meV per GPa."]}, "run_times": {"this_property": ["r²SCAN relaxation in a fixed cell, 9 runs (10 atoms, 360 k-points): from 17 s to 26 s (both of those: 3 steps) on 16 vCPUs, summing to 3.1 min.", "r²SCAN single point with band energies, 3 runs (10 atoms, 84 k-points, bands at 131 k-points): 14 to 17 s each on 4 vCPUs (AMD EPYC), summing to 45 s.", "Together these used 53 vCPU-minutes."]}}